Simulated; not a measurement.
{"formula": "GaTe", "space_group": "Fm-3m", "property": "plasma frequency and Fermi velocity", "method": {"name": "r²SCAN", "program": "The DFT code and BoltzTraP2 26.3.1", "known_error": "In our tests on 28 metals, its plasma frequencies missed the measured ones by 13% in the median and were mostly too high, most of all in the magnets Fe and FeSn, at 1.7 and 2.6 times the measured."}, "notes": ["BoltzTraP2 interpolated the bands from 145 irreducible k-points. The sums over the Fermi surface are at 300 K, without spin–orbit coupling. The plasma frequency is Drude's, unscreened. All electrons are taken to have one mean free path λ, which isn't calculated. Correlations that make electrons heavier are left out."], "caution": "The crystal's structure or ground state is in some doubt; see the notes after the results.", "structure": {"cell": {"a": 5.859}, "sites": [["Ga", "4a", 0, 0, 0], ["Te", "4b", 0.5, 0.5, 0.5]], "relaxed_in": "r²SCAN", "starting_structure": "a calculated one from the Materials Cloud three-dimensional crystals database, as copied in the data set Massive Atomic Diversity"}, "values": {"plasma_frequency_eV": 7.64, "rms_fermi_velocity_1e5_m_per_s": 12.4, "resistivity_times_mean_free_path_1e-16_ohm_m2": 10.5}, "ground_state": {"method": "r²SCAN", "program": "dft", "energy_above_hull_meV_per_atom": 229, "magnetic_order": "none"}, "notes_on_the_results": {"notes": ["The remaining notes are on the crystal's structure and ground state.", "The crystal lies 229 meV per atom above another structure of this formula, a measured one (COD 2107252) in space group C2/m."]}, "run_times": {"this_property": ["r²SCAN single point with band energies, 3 runs (2 atoms, 1,024 k-points): from 2 s (bands at 56 k-points) to 5 s (bands at 320 k-points) on 4 vCPUs (AMD EPYC), summing to 10 s.", "BoltzTraP2, band interpolation and Boltzmann transport, 2 runs (2 atoms, 1 band): 6 s (145 irreducible k-points) and 7 s (56 irreducible k-points) on 4 vCPUs (AMD EPYC).", "Together these used 92 vCPU-seconds."]}}